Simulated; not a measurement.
{"formula": "RbNiThS3", "space_group": "Cmcm", "property": "magnetic ground state among collinear orders", "method": {"name": "r²SCAN+rVV10", "program": "dft", "known_error": "On insulators without a U in our tests, it told rightly whether a magnet has a net moment or is an antiferromagnet in 124 of 135, missed measured ordered moments by 0.4 μB on average, and gave an order to 9 of 22 that really have none. Its competing phases and elements may have used any of our builds. Put on one zero, their energies agreed within 0.13 meV per atom in nine of ten, but about one magnetic run in fifty ended in another state."}, "notes": ["The moments are spins alone, and a site's is that within a sphere whose radius is about 0.4 of its atom's shortest bond.", "The values with spin–orbit coupling rest on a further run, with no atom moved and the spins started along c. All the others leave it out.", "r²SCAN's large moments can open a gap in a chalcogenide or pnictide of Fe, Co or Ni that is really a metal, as FeSe is, though a real gap may also be over twice as wide."], "caution": "Some of these results are doubtful; see the notes after them.", "values": {"magnetic_order": "antiferromagnetic", "kind_of_order_is_decided_in_this_method": true, "net_moment_μB_per_formula_unit": 0.0, "site_moments_μB": {"Ni": [0.84, -0.84]}, "with_spin_orbit": {"sizes_of_spin_moments_μB": {"Ni": 0.84}}, "without_it_on_the_same_k_points": {"sizes_of_spin_moments_μB": {"Ni": 0.84}}, "list_of_orders": [{"order": "the ground state's order (spins opposed in all of the Ni–Ni pairs at 4.09 Å, all at 5.44 Å and half at 7.27 Å)", "energy_meV_per_magnetic_atom": -4.4}, {"order": "spins opposed in all of the Ni–Ni pairs at 4.09 Å, half at 5.44 Å and half at 7.27 Å", "energy_meV_per_magnetic_atom": -4.3}, {"order": "spins opposed in all of the Ni–Ni pairs at 4.09 Å, none at 5.44 Å and half at 7.27 Å", "energy_meV_per_magnetic_atom": -4.2}, {"order": "parallel spins", "energy_meV_per_magnetic_atom": 0}]}, "structure": {"cell": {"a": 4.088, "b": 13.955, "c": 10.697}, "sites": [["Rb", "4c", 0, 0.2606, 0.25], ["Ni", "4c", 0, 0.5356, 0.25], ["Th", "4a", 0, 0, 0], ["S", "4c", 0, 0.9509, 0.25], ["S", "8f", 0, 0.3751, 0.5684]], "relaxed_in": "r²SCAN+rVV10", "starting_structure": "a calculated one from the Open Quantum Materials Database"}, "ground_state": {"method": "r²SCAN+rVV10", "program": "dft", "energy_above_hull_meV_per_atom": 30}, "notes_on_the_results": {"notes": ["By their coarse meshes of k-points, the list's energies can be several meV off.", "Spins are opposed in all of the Ni–Ni pairs at 4.09 Å and in all at 5.44 Å. The spins form alternating (112) layers, 3.2 Å apart.", "This is the lowest state found from ten collinear starts. The list's distances and energies, per Ni, are from rougher runs with fewer k-points, on the structure relaxed from parallel spins. With the two compared states relaxed and with the full k-points, this state lies 5.6 meV per Ni below parallel spins. The list leaves out further states, from +0.1 up."]}}